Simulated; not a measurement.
{"formula": "ZrGeTe3Se", "space_group": "Cmc2_1", "property": "refractive index and optical absorption", "method": {"name": "r²SCAN+rVV10 by independent particles, moved to HSE06's gap, without excitons, local fields, phonons or spin–orbit coupling", "program": "dft", "known_error": "In our tests on 54 crystals with direct gaps over 1.2 eV, it missed the refractive index measured below the gap by 3% on average, while Abbe numbers were about a quarter too high, and absorption near the edge was often only half the measured."}, "notes": ["Local fields would lower the index and the absorption most for light polarised perpendicular to its layers. In our tests on four layered semiconductors, that index less the one within the layers was 0.2 to 0.6 too high, so a large birefringence may be half the real one, and a small one many times too small or of the wrong sign. If p, d or f levels of Te form a band edge, spin–orbit coupling mixes them, which can brighten a weak or forbidden transition, though not one that parity forbids, and can shrink the spread between polarisations.", "Coordinates of k are in the reciprocal axes of the conventional cell.", "The remaining notes are on the crystal's structure and ground state.", "Without spin–orbit coupling, a narrow gap in r²SCAN+rVV10 of a compound of Sb, Te, Hg or Tl can be too wide as well as too narrow."], "caution": "Some of these results are doubtful; see the notes after them.", "values": {"refractive_index_at_long_wavelengths": 3.53, "electronic_permittivity": 12.4, "refractive_index_at_589_nm": 4.13, "refractive_index_at_589_nm_by_polarisation": {"along a": 3.85, "along b": 3.74, "along c": 4.74}, "birefringence_at_long_wavelengths": 0.59, "birefringence_at_589_nm": 1.003, "abbe_number": null, "onset_of_direct_absorption_at_1_per_μm_eV": 1.23, "onset_above_band_gap_eV": 0.31, "onset_of_direct_absorption_at_10_per_μm_eV": 1.66, "direct_absorption_at_589_nm_per_μm": 19, "efficiency_of_an_ideal_solar_cell_0.5_μm_thick_by_direct_absorption_percent": 23.9}, "structure": {"cell": {"a": 3.947, "b": 16.001, "c": 11.022}, "sites": [["Zr", "4a", 0, 0.1534, 0], ["Ge", "4a", 0, 0.2734, 0.1912], ["Te", "4a", 0, 0.1165, 0.7265], ["Te", "4a", 0, 0.2179, 0.4217], ["Te", "4a", 0, 0.4021, 0.6856], ["Se", "4a", 0, 0.4663, 0.4735]], "relaxed_in": "r²SCAN+rVV10", "starting_structure": "a calculated one from the Open Quantum Materials Database"}, "ground_state": {"method": "r²SCAN+rVV10", "program": "dft", "energy_above_hull_meV_per_atom": 37, "magnetic_order": "none"}, "notes_on_the_results": {"notes": ["Every transition is moved up by 0.28 eV, which makes the least direct gap 0.99 eV, as in HSE06. The band gap in HSE06 is 0.92 eV, and without phonons nothing is absorbed between the two.", "The transition across r²SCAN+rVV10's least direct gap, at the zone-boundary point k = (0, 1, 0), is weak: its Kane energy 2|p|²/m is 0.50 eV, as a mean over polarisations (0.00 along a, 0.11 along b and 1.4 along c). That is summed over the 2 transitions within about 0.03 eV of the lowest. The first transition at that point whose mean Kane energy is 1 eV or more lies 0.78 eV higher.", "Some polarisation reaches 1 per μm at 1.04 eV, and at 1.41 eV all of them do, a spread of 0.38 eV. By axis, it is first reached at 1.31 eV along a, 1.41 eV along b and 1.04 eV along c.", "Up to 8 eV, the mean ε₂, smoothed by 0.1 eV, has peaks of 16 at 3.4 eV and 14 at 4.8 eV.", "Light of 589 nm lies above the direct gap, so the index there is the real part of a complex one, which we haven't tested and which can change fast with the wavelength. The mean index rises by 0.0159 from 656 to 486 nm, for an Abbe number of 196.9, which doesn't count, since the crystal absorbs at or near those wavelengths.", "Sunlight (AM1.5G) offers 52.1 mA/cm² above the band gap of 0.92 eV, of which a film 500 nm thick on a mirror, with no reflection at its front, absorbs 41.6 by direct transitions. With only the radiative loss of a perfect absorber with that gap, a film's efficiency would be 23.9%.", "Spin–orbit coupling, which is left out, narrows the least direct gap by 0.09 eV, and may move the onsets by as much.", "The onsets share the error of HSE06's gap. In our tests on 27 semiconductors to which it gave under 1 eV, HSE06 missed the measured gap by 0.2 eV on average."]}, "run_times": {"this_property": ["HSE06 single point with band energies (12 atoms, 81 k-points, bands at 5 k-points): 59 s on 16 vCPUs (AMD EPYC).", "r²SCAN+rVV10 single point with independent-particle optics (12 atoms, 120 k-points, 60-point k-mesh for the optics, 162 bands, k·p interpolation between the k-points): 1.7 min on 4 vCPUs (AMD EPYC).", "r²SCAN+rVV10 single point with independent-particle optics (12 atoms, 120 k-points, 1 k-point for the optics, 30 empty bands): 87 s on 4 vCPUs (AMD EPYC).", "Together these used 28 vCPU-minutes."]}}